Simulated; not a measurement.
{"material": "amorphous In₅₆Al₁₈Sn₁₅Si₁₁ oxide", "family": "amorphous oxide semiconductors", "design": {"base": "In", "second": "Al", "second_percent": 18, "third": "Sn", "third_percent": 15, "fourth": "Si", "fourth_percent": 11}, "nominal_atomic_percent": {"Al": 6.84, "In": 21.29, "O": 61.98, "Si": 4.18, "Sn": 5.7}, "method": "One cell of this glass, which learned potentials quenched from the melt and DFT then relaxed. One cell's values scatter about the glass's. Springs kept the hot anions from pairing. So fast a quench leaves more disorder than a real glass has, and the composition may really crystallise or unmix. VASP then calculated the cells in r²SCAN+rVV10 at one k-point, without spin. A cell counts as relaxed if no force is over 0.15 eV/Å. A learned potential proposes how the ions follow a strain or a field, and directions in which it slides are pinned. That can leave one cell's modulus a fifth too high. The moduli are Voigt's averages, an upper bound. Neighbours are counted within 1.32 times the cation's usual distance to its three nearest anions, and their means are over the cations. The mean bond length averages each kind of bond's median. The formation energy is from the elements' crystals and molecules, whose runs had their own cutoff and k-meshes, with no correction. The electrons' responses are plain r²SCAN's. The spectrum is of independent electrons on a finer mesh, with the empty bands raised by HSE06's shift. Tauc's line is fitted where α is 30,000 to 200,000 per cm, and no gap is given where it ends well below the cells' lowest transitions. The index is at 633 nm, from ε∞ in a finite field, with that spectrum's dispersion.", "check_against_measurements": {"summary": "Against measurements on dense films and bulk glasses of oxides and oxynitrides, this method's mean error, and its root-mean-square error in a change, were: density 1% low and 5% (45 cases); Young's modulus 18% low and 21% (29 cases); index 1% high and 3% (34 cases); dielectric constant κ 3% low and 37% (76 cases); Tauc gap 13% low and 23% (31 cases, and 1 with no value). Over amorphous materials of all sorts, they were 1% high and 2% for 50 bond lengths, and 1% high and 13% for 53 coordination numbers. No formation energy or thermal conductivity was compared.", "properties": {"density": {"bar": "met", "least_change_taken_as_resolved": "12%"}, "Young's modulus": {"bar": "missed, with an error in a change of 21% (23% among films), against a bar of 11% and 64% for predicting no change", "least_change_taken_as_resolved": "26%"}, "refractive index": {"bar": "missed, with an error in a change of 4.1% among films, against a bar of 3.5% and 19% for predicting no change", "least_change_taken_as_resolved": "7%"}, "dielectric constant κ": {"bar": "missed, with an error in a change of 37% (45% among films), against a bar of 15% and 90% for predicting no change", "least_change_taken_as_resolved": "57%"}, "mean bond length": {"bar": "missed, with an error in a change of 2.7% among films, against a bar of 2% and 22% for predicting no change", "least_change_taken_as_resolved": "4%"}, "mean coordination number": {"bar": "missed, with an error in a change of 13% (15% among films), against a bar of 10% and 69% for predicting no change", "least_change_taken_as_resolved": "17%"}}}, "atoms_in_the_cell": {"Al": 7, "In": 21, "O": 62, "Si": 5, "Sn": 5}, "density_g_per_cm3": 5.629, "youngs_modulus_gpa": 112.334, "mean_coordination": 5.316, "mean_bond_length_angstrom": 2.037, "formation_energy_ev_per_atom": -2.202, "bulk_modulus_gpa": 104.435, "shear_modulus_gpa": 42.527, "failures": [], "structure_from_the_learned_potential": {"cubic_cell_side_angstrom": 10.875, "positions_angstrom": {"Al": [[6.228, 10.863, 2.514], [10.51, 5.86, 6.53], [9.153, 10.499, 3.96], [1.459, 0.816, 3.377], [7.254, 5.937, 7.353], [4.235, 8.6, 0.913], [4.739, 2.135, 3.079]], "In": [[2.947, 2.619, 5.25], [1.111, 6.473, 0.421], [1.852, 8.097, 8.164], [6.476, 9.599, 10.237], [10.168, 2.987, 3.049], [1.084, 8.395, 4.255], [7.591, 1.662, 8.904], [5.09, 3.517, 7.734], [8.369, 7.956, 5.589], [0.903, 9.474, 1.016], [1.803, 4.178, 8.343], [9.645, 7.557, 9.176], [2.446, 0.005, 6.664], [7.124, 6.15, 10.399], [4.551, 5.338, 5.064], [10.732, 2.382, 6.268], [0.432, 1.364, 9.244], [7.247, 3.4, 5.019], [5.812, 3.161, 0.389], [9.301, 7.622, 2.266], [2.244, 2.859, 0.723]], "O": [[4.398, 7.334, 5.262], [9.894, 0.612, 7.387], [1.653, 9.969, 2.958], [8.79, 6.02, 6.176], [1.136, 2.179, 2.268], [8.417, 5.894, 8.699], [6.717, 2.181, 6.707], [7.759, 0.389, 10.618], [5.581, 9.571, 1.521], [5.724, 0.575, 4.131], [1.115, 3.631, 4.808], [10.317, 0.672, 3.192], [1.276, 1.016, 5.191], [3.996, 7.558, 7.846], [4.146, 3.356, 1.785], [9.138, 8.902, 7.346], [3.217, 1.41, 3.552], [6.334, 4.823, 6.257], [2.678, 1.328, 10.241], [5.785, 2.424, 9.346], [5.168, 5.318, 0.304], [5.053, 7.823, 10.405], [5.865, 1.565, 1.811], [10.062, 5.815, 10.832], [4.86, 9.64, 6.448], [7.715, 7.223, 3.779], [7.605, 4.099, 10.75], [2.312, 10.187, 8.661], [4.072, 1.348, 6.597], [0.532, 7.549, 2.224], [7.757, 4.482, 3.336], [7.708, 6.424, 1.527], [3.658, 4.134, 9.209], [2.219, 6.316, 9.342], [4.845, 10.644, 9.545], [0.657, 6.287, 5.04], [3.439, 4.221, 6.521], [8.196, 10.504, 5.486], [7.877, 8.133, 10.129], [5.909, 5.553, 8.597], [0.149, 7.046, 7.67], [7.269, 10.735, 7.805], [9.199, 2.64, 4.895], [9.409, 2.535, 9.073], [2.287, 4.914, 0.89], [0.072, 4.32, 7.214], [5.499, 5.833, 3.115], [5.093, 3.276, 4.397], [0.062, 0.341, 0.055], [1.489, 2.02, 7.614], [3.281, 7.347, 1.616], [7.947, 10.752, 2.701], [2.968, 9.715, 0.294], [6.564, 7.585, 6.812], [1.781, 8.988, 6.145], [9.318, 2.512, 1.205], [2.761, 5.304, 3.685], [9.816, 8.849, 4.236], [0.722, 3.377, 10.126], [0.059, 4.917, 2.839], [0.587, 8.248, 10.142], [9.652, 9.379, 1.297]], "Si": [[7.128, 5.914, 2.966], [1.153, 5.067, 4.016], [4.96, 8.021, 6.588], [8.726, 10.427, 7.069], [3.3, 10.743, 9.909]], "Sn": [[4.218, 6.16, 9.464], [9.219, 0.463, 1.126], [3.886, 5.466, 1.918], [5.847, 0.444, 6.132], [9.584, 3.899, 10.539]]}}, "structure_relaxed_by_dft": {"cubic_cell_side_angstrom": 10.847, "positions_angstrom": {"Al": [[6.217, 10.831, 2.503], [10.475, 5.841, 6.511], [9.138, 10.47, 3.958], [1.444, 0.817, 3.368], [7.236, 5.916, 7.331], [4.235, 8.579, 0.914], [4.727, 2.12, 3.081]], "In": [[2.923, 2.632, 5.234], [1.108, 6.459, 0.416], [1.841, 8.081, 8.139], [6.465, 9.577, 10.169], [10.131, 2.987, 3.039], [1.108, 8.374, 4.241], [7.578, 1.665, 8.871], [5.054, 3.482, 7.71], [8.357, 7.939, 5.569], [0.919, 9.454, 1.012], [1.797, 4.185, 8.32], [9.62, 7.538, 9.16], [2.456, 0.013, 6.645], [7.101, 6.138, 10.372], [4.536, 5.331, 5.059], [10.693, 2.366, 6.261], [0.438, 1.37, 9.223], [7.23, 3.391, 5.01], [5.773, 3.154, 0.377], [9.304, 7.568, 2.245], [2.244, 2.86, 0.722]], "O": [[4.369, 7.332, 5.229], [9.865, 0.602, 7.382], [1.666, 9.949, 2.948], [8.755, 5.993, 6.152], [1.131, 2.191, 2.266], [8.403, 5.859, 8.675], [6.722, 2.166, 6.701], [7.758, 0.381, 10.574], [5.582, 9.544, 1.507], [5.708, 0.579, 4.116], [1.08, 3.621, 4.779], [10.299, 0.67, 3.184], [1.261, 1.011, 5.185], [3.98, 7.535, 7.822], [4.136, 3.35, 1.799], [9.115, 8.861, 7.345], [3.202, 1.401, 3.551], [6.309, 4.804, 6.241], [2.683, 1.334, 10.22], [5.765, 2.406, 9.318], [5.151, 5.307, 0.312], [5.039, 7.8, 10.369], [5.847, 1.557, 1.798], [10.021, 5.821, 10.82], [4.829, 9.63, 6.428], [7.708, 7.191, 3.77], [7.574, 4.083, 10.726], [2.292, 10.172, 8.639], [4.079, 1.374, 6.584], [0.559, 7.526, 2.227], [7.745, 4.447, 3.312], [7.686, 6.406, 1.518], [3.647, 4.107, 9.208], [2.208, 6.292, 9.315], [4.834, 10.611, 9.485], [0.652, 6.278, 5.034], [3.402, 4.236, 6.516], [8.162, 10.463, 5.482], [7.859, 8.114, 10.103], [5.894, 5.533, 8.571], [0.149, 7.016, 7.657], [7.237, 10.682, 7.807], [9.16, 2.609, 4.886], [9.389, 2.552, 9.019], [2.277, 4.908, 0.901], [0.063, 4.3, 7.189], [5.489, 5.811, 3.118], [5.075, 3.269, 4.398], [0.073, 0.344, 0.056], [1.502, 2.023, 7.594], [3.281, 7.335, 1.632], [7.933, 10.72, 2.7], [2.973, 9.691, 0.289], [6.54, 7.567, 6.785], [1.775, 8.972, 6.134], [9.295, 2.504, 1.192], [2.747, 5.289, 3.684], [9.811, 8.828, 4.232], [0.715, 3.391, 10.103], [0.027, 4.934, 2.826], [0.596, 8.24, 10.106], [9.638, 9.336, 1.288]], "Si": [[7.116, 5.887, 2.956], [1.132, 5.066, 3.999], [4.938, 8.008, 6.564], [8.697, 10.385, 7.07], [3.293, 10.719, 9.875]], "Sn": [[4.205, 6.136, 9.438], [9.201, 0.451, 1.123], [3.876, 5.454, 1.923], [5.843, 0.443, 6.111], [9.549, 3.898, 10.504]]}}, "run_times": ["melt and quench on the learned potential PET-MAD-S 1.6 (with VASP's single points, to correct its pressure), 6 runs (97 to 100 atoms): 1,964 to 4,977 s each on 16 vCPUs (AMD EPYC, Intel Xeon).", "r²SCAN+rVV10 relaxation in VASP, 6 runs (97 to 100 atoms): 557 to 1,842 s each on 16 vCPUs (AMD EPYC, Intel Xeon).", "r²SCAN response to a field in VASP, 4 runs (97 to 100 atoms): 1,649 to 2,990 s each on 16 vCPUs (AMD EPYC, Intel Xeon).", "r²SCAN+rVV10 force constants in VASP, 4 runs (97 to 100 atoms): 827 to 1,096 s each on 16 vCPUs (AMD EPYC, Intel Xeon).", "r²SCAN+rVV10 elastic constants in VASP, 6 runs (97 to 100 atoms): 1,020 to 1,923 s each on 16 vCPUs (AMD EPYC, Intel Xeon).", "HSE06 levels in VASP, 4 runs (97 to 100 atoms): 189 to 332 s each on 16 vCPUs (AMD EPYC, Intel Xeon).", "r²SCAN optical spectrum in VASP, 4 runs (97 to 100 atoms): 887 to 2,167 s each on 16 vCPUs (AMD EPYC, Intel Xeon)."]}